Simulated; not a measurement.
{"formula": "C6H18O8P2Zn", "space_group": "C2/c", "property": "Seebeck coefficient against doping and temperature", "of": {"carriers": "holes"}, "method": {"name": "Boltzmann equation at a constant relaxation time, on r²SCAN's bands with spin–orbit coupling and without rVV10", "program": "The DFT code and BoltzTraP2 26.3.1", "known_error": "In our only tests with gaps over 1 eV in r²SCAN, on three oxides and TiCoSb, whose gaps reach 2.2 eV, it fell short of all 14 measured coefficients, typically by a third. Our checks add no k-points between the lines that a note describes, so a value can occasionally be off by several times what they show, above all where many bands cross near an edge, as in a supercell."}, "notes": ["Each mass is that of one parabolic band with as many holes and the same conductivity or Seebeck coefficient.", "While one sign of carrier conducts, the coefficient depends on how the relaxation time changes with energy, and not on its length. The second set of values has scattering in proportion to the density of states, which in doped crystals missed measurements by more, nearly always falling short, and sometimes had the wrong sign.", "The highest power factor is sought among the dopings of 10¹⁷ to 10²¹ per cm³ that give the coefficient the carriers' own sign, and leave the Fermi level within 0.5 eV of the gap.", "Doping only moves the Fermi level in the static crystal's bands, which is crude at 10²¹ per cm³. Phonon drag and polarons are left out, and whether the crystal can be so doped or so heated isn't calculated.", "The remaining notes are on the crystal's structure and ground state.", "The gap in r²SCAN+rVV10 is typically 20 to 30% too narrow, by our tests."], "caution": "Some of these results are doubtful; see the notes after them.", "structure": {"cell": {"a": 19.58, "b": 8.103, "c": 8.14, "beta": 101.23}, "sites": [["Zn", "4e", 0, 0.0568, 0.25], ["H", "8f", 0.0394, 0.3169, 0.5225], ["H", "8f", 0.0844, 0.3799, 0.6942], ["H", "8f", 0.0903, 0.4694, 0.9871], ["H", "8f", 0.136, 0.2411, 0.3542], ["H", "8f", 0.1667, 0.0157, 0.1701], ["H", "8f", 0.1835, 0.3841, 0.2593], ["H", "8f", 0.2122, 0.1592, 0.0681], ["H", "8f", 0.2075, 0.2709, 0.6378], ["H", "8f", 0.2459, 0.0716, 0.438], ["C", "8f", 0.1693, 0.1459, 0.1359], ["C", "8f", 0.1806, 0.2534, 0.2929], ["C", "8f", 0.2464, 0.2052, 0.4165], ["P", "8f", 0.0904, 0.1909, 0.991], ["O", "8f", 0.0291, 0.1977, 0.0826], ["O", "8f", 0.0811, 0.0697, 0.8468], ["O", "8f", 0.0806, 0.3811, 0.5727], ["O", "8f", 0.0984, 0.3668, 0.9151]], "relaxed_in": "r²SCAN+rVV10", "starting_structure": "a measured one from the Crystallography Open Database"}, "values": {"net_doping_per_cm3": [1e+18, 1e+19, 1e+20, 1e+21], "seebeck_coefficient_microvolt_per_K": {"300 K": [733, 534, 334, 120], "600 K": [759, 561, 362, 156], "900 K": [777, 578, 379, 176]}, "seebeck_coefficient_with_scattering_by_density_of_states_microvolt_per_K": {"300 K": [755, 556, 357, 142], "600 K": [776, 577, 378, 171], "900 K": [785, 587, 388, 182]}, "seebeck_coefficient_by_axis_microvolt_per_K": {"best conducting": {"300 K": [732, 534, 334, 120], "600 K": [759, 560, 361, null], "900 K": [776, 577, 378, null]}, "second": {"300 K": [null, null, null, null], "600 K": [null, null, null, null], "900 K": [null, null, null, null]}, "third": {"300 K": [null, null, null, null], "600 K": [null, null, null, null], "900 K": [null, null, null, null]}}, "conductivity_over_relaxation_time_1e18_per_ohm_m_s": {"300 K": [0.018, 0.18, 1.8, 16], "600 K": [0.014, 0.14, 1.4, null], "900 K": [0.011, 0.11, 1.1, 10]}, "conductivity_over_relaxation_time_by_axis_1e18_per_ohm_m_s": {"best conducting": {"300 K": [0.052, 0.52, 5.2, 48], "600 K": [0.041, 0.41, 4.1, null], "900 K": [0.033, 0.33, 3.2, null]}, "second": {"300 K": [null, null, null, null], "600 K": [null, null, null, null], "900 K": [null, null, null, null]}, "third": {"300 K": [null, null, null, null], "600 K": [null, null, null, null], "900 K": [null, null, null, null]}}, "fermi_level_below_the_valence_band_top_eV": {"300 K": [-0.18, -0.12, -0.06, 0.02], "600 K": [-0.38, -0.26, -0.14, -0.01], "900 K": [-0.6, -0.42, -0.24, -0.05]}, "conductivity_mass_in_electron_masses": {"300 K": [1.6, 1.6, 1.6, 1.7], "600 K": [2.0, 2.0, 2.0, null], "900 K": [2.5, 2.5, 2.5, 2.8]}, "seebeck_mass_in_electron_masses": {"300 K": [6.4, 6.4, 6.2, 4.5], "600 K": [3.9, 3.9, 3.8, 3.2], "900 K": [3.0, 3.0, 2.9, 2.6]}, "highest_power_factor_over_relaxation_time_1e10_W_per_m_K2_s": {"300 K": 31, "600 K": null, "900 K": 32}, "doping_at_that_power_factor_per_cm3": {"300 K": 5e+20, "600 K": null, "900 K": 8e+20}, "seebeck_coefficient_at_that_power_factor_microvolt_per_K": {"300 K": 192, "600 K": null, "900 K": 197}, "gap_of_these_bands_eV": 6.06}, "ground_state": {"method": "r²SCAN+rVV10", "program": "dft", "energy_above_hull_meV_per_atom": 42, "magnetic_order": "none"}, "notes_on_the_results": {"notes": ["The bands have a gap of 6.06 eV, against a gap of 6.06 eV without spin–orbit coupling.", "Within 0.3 eV of their top, the valence bands have maxima at the zone-boundary point k = (1, 0, 0) (one valley), at a point near k = (0.79, 0.25, −0.06) (4 valleys, 0.22 eV lower) and at a point near k = (0, 0.42, 0.5) (2 valleys, 0.28 eV lower). Here k is in the reciprocal axes of the conventional cell. Valleys with a barrier of under 15 meV between them count as one. Where two bands cross, the interpolation can make the crossing look like a valley.", "The sums count the calculated bands' states within 1.2 eV of the band edges, with BoltzTraP2's limit on the Fermi function's argument (fd._FD_XMAX) set to 60. For the second set, our script finds the mean squared velocity at each energy in bins of 0.005 meV, on up to eight randomly shifted k-meshes.", "BoltzTraP2 interpolated the bands from 1,052 k-points that symmetry leaves distinct, and misses further points near the edges by about 2 meV. The crystal's lattice planes lie up to 9.6 Å apart, so each k-point near a band edge was put on a line of 12 across the zone, at right angles to those planes. As a check, the sums were repeated with lines of half as many, and with a Fourier series that is smoother from one line to the next, each time with other random shifts. That changes the given tables of Seebeck coefficients and conductivities by 5% or less, with a coefficient's size taken as at least 86 μV/K and at most 500. Any that it changes by over 5%, or doesn't give, is null, as is an axis's coefficient wherever its conductivity is. So is any mass or power factor that rests on one, or itself changes by over 10%, or whose best doping isn't settled.", "The values without an axis are for grains of all orientations side by side. In so low a symmetry the axes are the conductivity's principal ones, which are found anew at each doping and temperature. It can conduct under 5% as well along the second and along the third as it does at best, so the coefficient there is of little use.", "The remaining notes are on the crystal's structure and ground state.", "Its volume ends 6% smaller than in the measured structure from which it began."]}, "run_times": {"this_property": ["r²SCAN single point, 2 runs (70 atoms): 7 s (15 k-points) and 19 s (75 k-points) on 16 vCPUs (AMD EPYC).", "r²SCAN single point with band energies, 3 runs (70 atoms, 15 k-points): from 11 s (bands at 17 k-points) to 26 s (bands at 51 k-points) on 16 vCPUs (AMD EPYC), summing to 49 s.", "r²SCAN+SOC single point with band energies, 5 runs (70 atoms, 15 k-points): from 35 s (bands at 5 k-points) to 3.6 min (bands at 132 k-points) on 16 vCPUs (Intel Xeon), summing to 9.7 min.", "r²SCAN+SOC single point with band energies, 4 runs (70 atoms, 15 k-points): from 5.0 min to 8.4 min (both of those: bands at 173 k-points) on 16 vCPUs (Intel Xeon), summing to 29 min.", "BoltzTraP2, band interpolation and Boltzmann transport, 3 runs (70 atoms, 24 bands): from 44 s to 1.7 min (both of those: 1,052 irreducible k-points) on 4 vCPUs (AMD EPYC), summing to 3.9 min.", "BoltzTraP2, band interpolation and search for valleys (70 atoms, 24 bands, 365 irreducible k-points): 7 s on 4 vCPUs (Intel Xeon).", "Together these used 11 vCPU-hours."]}}